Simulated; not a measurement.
{"step": "a step that breaks Si175–H290 and forms O99–H290, which the search gave in place of Si–H–Si → Si–Si + H on a nearby anion, in a cell of charge +1", "site": "a vacancy of O", "place": "1.2 Å into the amorphous SiO₂ from interface 1, the upper (001) face of Si₀.₇₅Ge₀.₂₅ under SiO₂", "stack": "HfO₂/SiO₂ on Si₀.₇₅Ge₀.₂₅(001)", "model": "The clean cell has 289 atoms and is 10.9 × 10.9 Å in the plane. It repeats 16 Å of Si₀.₇₅Ge₀.₂₅, 6 Å of amorphous SiO₂, 10 Å of amorphous HfO₂ and 6 Å of amorphous SiO₂, with no vacuum. The cell is a periodic stack of 16 Å of Si₀.₇₅Ge₀.₂₅(001), at Si's r²SCAN lattice in the plane, and 10 Å of amorphous HfO₂, of about 9.5 g/cm³, with 6 Å of amorphous SiO₂ between them on each side. The alloy is ordered, and its outermost plane on each face is all Si. The channel's two faces have 24 Si–O and 4 Si–H bonds, and 2 Si–Si between their own atoms. The film has just enough oxygen to close every shell. The learned potentials NEP89 and PET-MAD melted the film and cooled it over about 160 ps, with restraints that kept the faces' chosen bonds, the layers and a small dipole, and kept it from crystallising. It was chosen from several such quenches for a clean gap and a weak field in the channel, in r²SCAN, as HfO₂/SiO₂ on Si(001), whose elements were then changed. r²SCAN made and undid 12 defects in it, to let it settle, and relaxed its atoms and its period. A real interface has many local structures, and this is only one model.", "method": "Plane-wave PAW DFT in our DFT code, with waves that fade out about a cutoff of 510 eV and end at 561, the one k-point (¼, ¼, ¼) and 0.01 eV of Gaussian smearing. A model of springs sketched routes for this step, with its possible partners and the sides from which they meet. PET-MAD and another learned potential followed those, and proposed 8 routes. The meta-GGA r²SCAN took a single point at each one's top, and relaxed the ends of each, with all atoms free in a fixed lattice. It ran a climbing-image nudged elastic band of five inner images on 1 of them. The screened hybrid HSE06 then relaxed that route's ends and band again. The values in the double range-separated hybrid HISS are single points on HSE06's structures. A charge's periodic images are removed by this study's own solution of Komsa and Pasquarello's model for layered dielectrics. A band edge is the bulk's in the same functional, lined up by the potential in its layer. Every functional's start, top and end were solved with a search for lower electronic states. This is one step at one site of one model, and another mechanism can be lower. The energies have no vibrations, tunnelling or temperature.", "known_errors": "Against 10 measured activation energies of H₂'s reaction with dangling bonds and of the H's loss, with zero-point terms, HSE06 was 0.35 eV off on average (16% of their size). That missed our marks, but beat predicting no change between like cases. The others' mean misses were: HISS 0.36 eV (17%), r²SCAN 0.39 eV (18%). At the Si and Ge of a channel, its barriers counted from H₂ in the gas were on average 0.33 eV too low (21%), and its energies to free an H atom 0.48 eV too high (18%). Some of the measured barriers count from H₂ dissolved in the oxide, which could move that first error by 0.1 eV (6%) either way. Those are all in Si, SiGe, SiC or SiO₂, and no other material's, passivant's or step's energy was checked. In 162 cases drawn at random, a wider search from another seed found a top over 0.1 eV lower in r²SCAN for 11, by up to 1.05 eV (65% of its barrier). In 124 cases, VASP's r²SCAN barrier on the same structures differed by 0.01 eV on average (0.9%).", "notes": ["The path was begun for the named step, so a more direct one between these ends can be much lower.", "In HSE06 and r²SCAN the step between the relaxed ends differs from its name, as Si96–H290 is parted at both ends and Si96–Si175 is parted at both ends.", "In HSE06 and r²SCAN H290 starts on Si175 alone, and not midway in a bond.", "In r²SCAN another route's end, with the products placed otherwise, lies 0.11 eV under this one's, so the barrier from there is that much higher."], "conventions": "The reaction energy is the end's less the start's. Each is this route's own local minimum, with the reactants or the products side by side, and their lowest form can lie well under it. Atoms keep their numbers in the clean stack, but for added ones and the site's own H, which follow those, and z runs across the layers. Each near atom is given in one periodic image, so a bond may cross the cell's edge. An IAO charge is an atom's charge in our DFT code's intrinsic atomic orbitals. This thin cell's gap is wider than the bulk's, so it can hold a carrier on atoms that it would leave in a thick layer.", "bonds_in_HSE06": {"broken": ["Si175–H290"], "formed": ["O99–H290"]}, "barrier_eV": {"HSE06": 2.8, "HISS": 3.19, "r²SCAN": 2.73}, "reverse_barrier_eV": {"HSE06": 1.21, "HISS": 1.3, "r²SCAN": 1.08}, "reaction_energy_eV": {"HSE06": 1.6, "HISS": 1.89, "r²SCAN": 1.65}, "agreement_of_the_functionals": {"spread_of_the_barrier": "0.46 eV, or 16% of HSE06's barrier", "all_give_the_reaction_energy_one_sign": true}, "paths": {"HSE06": {"distance_along_it_angstrom": [0.0, 0.94, 1.75, 2.68, 3.32, 3.83, 4.43], "uncorrected_energy_eV": [0.0, 0.07, 0.5, 2.76, 1.87, 1.56, 1.52], "lengths_angstrom": {"Si96–Si175": [4.04, 3.83, 3.45, 3.08, 2.86, 2.7, 2.66], "Si96–H290": [2.67, 2.44, 2.11, 1.84, 2.14, 2.31, 2.34], "O99–H290": [2.79, 2.6, 2.19, 1.23, 0.97, 0.97, 0.97], "Si175–H290": [1.48, 1.49, 1.52, 2.1, 2.61, 2.94, 3.11]}}, "r²SCAN": {"distance_along_it_angstrom": [0.0, 0.8, 1.69, 2.59, 3.16, 3.77, 4.35], "uncorrected_energy_eV": [0.0, 0.05, 0.53, 2.7, 1.98, 1.61, 1.58], "lengths_angstrom": {"Si96–Si175": [3.98, 3.8, 3.39, 3.07, 2.89, 2.69, 2.66], "Si96–H290": [2.6, 2.41, 2.07, 1.86, 2.13, 2.33, 2.35], "O99–H290": [2.76, 2.61, 2.15, 1.23, 0.98, 0.97, 0.97], "Si175–H290": [1.48, 1.49, 1.52, 2.11, 2.58, 2.96, 3.09]}}}, "hydrogen's_vibrations_in_r²SCAN": {"moving_atoms_with_all_others_held": ["H290"], "harmonic_modes_per_cm": {"start": [823, 843, 2114], "top": ["1543i", 747, 1470], "end": [350, 1129, 3552]}, "zero_point_energy_to_add_eV": {"barrier": {"H": -0.097, "D": -0.069}, "reverse_barrier": {"H": -0.174, "D": -0.123}, "reaction_energy": {"H": 0.078, "D": 0.055}}}, "rates": {"about": "Estimates as (kT/h) exp(−barrier/kT), with any zero-point term above, and with no entropy or tunnelling. They are for atoms that already lie as at that end, so the supply of a reactant isn't in them. A barrier under 0.15 eV has none, nor has a path with no top between its ends, or an end that is held or that lies over a dip. The isotope ratio is from the harmonic partition functions of the modes above. An error of 0.1 eV is a factor of 18 at 125 °C, and of 6 at 400 °C.", "forward at 125 °C": {"log10_per_second": {"HSE06": -21.3, "HISS": -26.2, "r²SCAN": -20.4}, "spread_in_decades": 5.8, "rate_over_that_with_D_for_every_moving_H": 2.4}, "forward at 400 °C": {"log10_per_second": {"HSE06": -7.1, "HISS": -10.0, "r²SCAN": -6.6}, "spread_in_decades": 3.4, "rate_over_that_with_D_for_every_moving_H": 1.8}, "reverse at 125 °C": {"log10_per_second": {"HSE06": -0.2, "HISS": -1.3, "r²SCAN": 1.5}, "spread_in_decades": 2.8, "rate_over_that_with_D_for_every_moving_H": 5.0}, "reverse at 400 °C": {"log10_per_second": {"HSE06": 5.4, "HISS": 4.7, "r²SCAN": 6.4}, "spread_in_decades": 1.7, "rate_over_that_with_D_for_every_moving_H": 2.7}}, "electrons_in_HSE06": {"gap of Si₀.₇₅Ge₀.₂₅, eV": 0.91, "start": {"iao_charges": {"H290": -0.21, "Si175": 1.62, "Si96": 0.83, "O99": -0.86}, "localised orbitals over the valence edge of Si₀.₇₅Ge₀.₂₅": [{"eV": 0.65, "spin": "both", "filling": 0.0, "largest_shares": {"Si96": 0.38, "H290": 0.06}}]}, "top": {"iao_charges": {"H290": 0.24, "Si175": 1.44, "Si96": 0.57, "O99": -0.81}, "localised orbitals over the valence edge of Si₀.₇₅Ge₀.₂₅": [{"eV": 0.38, "spin": "both", "filling": 0.0, "largest_shares": {"Si96": 0.32, "H290": 0.1, "Ge87": 0.07, "Si175": 0.05}}]}, "end": {"iao_charges": {"H290": 0.43, "Si175": 1.5, "Si96": 0.35, "O99": -0.72}, "localised orbitals over the valence edge of Si₀.₇₅Ge₀.₂₅": [{"eV": 1.01, "spin": "both", "filling": 0.0, "largest_shares": {"Si96": 0.18, "Ge87": 0.07, "Si175": 0.05, "Ge79": 0.05}}]}}, "ends_in_HSE06": {"start": [{"atom": "H290", "bonds_angstrom": {"Si175": 1.482}}, {"atom": "Si175", "bonds_angstrom": {"H290": 1.482, "O129": 1.614, "O205": 1.618, "O242": 1.628}, "bond_angles_degrees": [106.9, 107.5, 108.2, 109.5, 111.2, 113.2]}, {"atom": "Si96", "bonds_angstrom": {"O99": 1.605, "Si88": 2.297, "Ge87": 2.321}, "bond_angles_degrees": [112.6, 113.3, 124.6]}, {"atom": "O99", "bonds_angstrom": {"Si96": 1.605, "Si95": 1.668}, "bond_angles_degrees": [139.9]}], "end": [{"atom": "H290", "bonds_angstrom": {"O99": 0.968}}, {"atom": "Si175", "bonds_angstrom": {"O205": 1.612, "O129": 1.622, "O242": 1.65}, "bond_angles_degrees": [108.8, 108.9, 109.7]}, {"atom": "Si96", "bonds_angstrom": {"O99": 1.827, "Si88": 2.401, "Ge87": 2.546}, "bond_angles_degrees": [95.2, 99.1, 104.4]}, {"atom": "O99", "bonds_angstrom": {"H290": 0.968, "Si96": 1.827, "Si95": 1.829}, "bond_angles_degrees": [103.7, 109.9, 145.7]}]}, "near_atoms_in_HSE06_angstrom": {"start": {"H290": [1.03, 0.91, 0.37], "O99": [-0.89, -0.18, -1.34], "Si96": [0.07, 0.84, -2.12], "Si175": [1.93, 0.41, 1.44], "O129": [2.19, -1.16, 1.17], "Si95": [-2.12, -1.27, -1.64], "O242": [1.15, 0.65, 2.86], "O106": [-2.71, -1.59, -0.17], "O205": [3.33, 1.22, 1.34], "O169": [-1.94, -1.47, 2.41], "Si88": [1.83, -0.2, -3.16], "O97": [1.8, -2.89, -1.31], "Si160": [-2.56, -2.38, 1.23], "Ge87": [-1.07, 2.67, -2.98], "O220": [-1.42, -3.5, 1.0], "Si91": [2.91, -1.8, -1.85], "H102": [3.62, -1.13, -0.74], "Si217": [2.62, -2.6, 1.8], "Si85": [-0.99, -2.93, -2.93], "Si269": [1.29, 0.93, 4.45], "O100": [3.23, 3.19, -0.38], "Si84": [-3.75, -0.12, -2.9], "Ge80": [0.32, -1.59, -4.46], "Si275": [4.23, 2.34, 0.62], "O221": [2.82, -2.39, 3.36], "Ge79": [-2.37, 1.12, -4.44], "O163": [2.43, 1.92, 4.8], "Si78": [0.4, 3.92, -4.39]}, "top, those over 0.1 Å from the start": {"H290": [0.0, 0.0, 0.0], "O99": [-0.75, -0.23, -0.95], "Si96": [0.42, 0.91, -1.54], "Si175": [1.68, 0.35, 1.21], "O129": [2.06, -1.22, 1.07], "Si95": [-2.04, -1.25, -1.54], "O242": [0.99, 0.66, 2.67], "O205": [3.05, 1.2, 1.07], "Si88": [1.91, -0.17, -3.0], "O97": [1.9, -2.93, -1.27], "Ge87": [-0.89, 2.57, -2.75], "Si91": [3.03, -1.83, -1.8], "H102": [3.77, -1.21, -0.69], "Si85": [-0.91, -2.88, -2.87], "Si269": [1.22, 0.92, 4.28], "O100": [3.17, 3.24, -0.45], "Si84": [-3.64, -0.07, -2.82], "Ge80": [0.42, -1.51, -4.36], "Si275": [4.09, 2.33, 0.54], "Ge79": [-2.23, 1.17, -4.32], "O163": [2.42, 1.86, 4.61], "Si78": [0.45, 3.88, -4.3]}, "end, those over 0.1 Å from the start": {"H290": [-1.05, -0.3, 0.08], "O99": [-0.82, -0.31, -0.86], "Si96": [0.55, 0.86, -1.17], "Si175": [1.76, 0.44, 1.16], "O129": [2.01, -1.16, 1.01], "O242": [1.0, 0.73, 2.6], "O106": [-2.82, -1.63, -0.18], "O205": [3.19, 1.19, 1.15], "Si88": [1.86, -0.19, -2.89], "O97": [1.93, -2.98, -1.25], "Si160": [-2.67, -2.45, 1.21], "Ge87": [-0.81, 2.45, -2.61], "O220": [-1.52, -3.54, 0.91], "Si91": [3.04, -1.87, -1.8], "H102": [3.81, -1.27, -0.69], "Si217": [2.5, -2.57, 1.71], "Si85": [-0.88, -2.93, -2.89], "Si269": [1.22, 0.96, 4.22], "Ge80": [0.45, -1.52, -4.34], "O221": [2.72, -2.29, 3.26], "Ge79": [-2.17, 1.16, -4.27], "O163": [2.42, 1.88, 4.58], "Si78": [0.45, 3.8, -4.23]}}, "run_times": ["r²SCAN relaxation in our DFT code (289 atoms): 197 s on 16 vCPUs (AMD EPYC).", "r²SCAN single point with a search for lower states in our DFT code (289 atoms): 242 s on 32 vCPUs (AMD EPYC).", "sketches of the reaction's routes from a model of springs: 5 s on 2 vCPUs (AMD EPYC).", "searches for saddles and their ends with a learned potential, and not DFT (289 atoms): 26 s on one shared H100.", "r²SCAN single point in our DFT code, 8 runs (289 atoms): 114 to 329 s each on 16 vCPUs (AMD EPYC, AMD EPYC 9755, Intel Xeon).", "r²SCAN relaxation of a reaction's end in our DFT code, 14 runs (289 atoms): 130 to 576 s each on 16 vCPUs (AMD EPYC, AMD EPYC 9755, Intel Xeon).", "search of the reaction's routes with the learned potential PET-MAD (289 atoms): 560 s on 16 vCPUs (Intel Xeon).", "r²SCAN elastic band in our DFT code (289 atoms): 70 s on one H100.", "r²SCAN single point with a search for lower states in our DFT code, 3 runs (289 atoms): 20 to 26 s each on one H100.", "HSE06 relaxation in our DFT code (289 atoms): 642 s on 32 vCPUs (AMD EPYC).", "HSE06 single point with a search for lower states in our DFT code (289 atoms): 87 s on one H200.", "HSE06 relaxation of a reaction's end in our DFT code, 2 runs (289 atoms): 30 s each on one H100.", "HSE06 elastic band in our DFT code (289 atoms): 198 s on one H100.", "HSE06 single point with a search for lower states in our DFT code, 3 runs (289 atoms): 86 to 88 s each on one H100.", "HISS single point with a search for lower states in our DFT code, 4 runs (289 atoms): 101 to 117 s each on one H100.", "r²SCAN displacements of hydrogen in our DFT code, 3 runs (289 atoms): 365 to 805 s each on 16 vCPUs (AMD EPYC, AMD EPYC 9755, Intel Xeon Platinum 8488C)."]}